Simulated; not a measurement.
{"series": "Single impacts of H on a rearranged form of amorphous SiO₂ with F, along the normal, aimed at a point 0.1 Å from the highest Si atom", "what_changes": "the impact's energy", "about": "These values are gathered from the members' own records, and the series may have further members that aren't given here. A pair of members is compared in the methods that have both. The methods disagree on it if two put it in opposite orders, each by more than any stated margin, and it's otherwise too close to tell if one is within that margin. Signs are counted likewise. A percentage is null where the mean size is within the margin. Agreement between methods doesn't show that they're right.", "quantities": [{"quantity": "the share of its energy that the projectile takes away, in %", "methods_and_checks": ["Each value is from one trajectory of a neutral atom into a slab at rest, by Born–Oppenheimer dynamics in VASP in the functional that is named. It hasn't been checked against measurements. The periodic cells are small, which can change what leaves and the damage. Such cells were tested against much larger ones with Ar, on a learned potential. Where either cell lost an atom off its top, both lost as many in about 70%. The counts of broken bonds differed by 28% of their mean. Bonds are judged by distance."], "members": [{"member": "5 eV", "note": "In r²SCAN: The H is reflected, and keeps 4.43 eV (88.7% of its energy). Nothing else leaves within 82 fs. No bond is left broken or new.", "r²SCAN": 88.7}, {"member": "25 eV", "note": "In r²SCAN: The H is reflected, and keeps 22.79 eV (91.2% of its energy). Nothing else leaves within 71 fs. No bond is left broken or new.", "r²SCAN": 91.2}]}, {"quantity": "the projectile's greatest depth beneath the host's highest atom, in Å", "methods_and_checks": ["Each value is from one trajectory of a neutral atom into a slab at rest, by Born–Oppenheimer dynamics in VASP in the functional that is named. It hasn't been checked against measurements."], "members": [{"member": "5 eV", "r²SCAN": -0.8}, {"member": "25 eV", "r²SCAN": -0.26}]}, {"quantity": "the greatest kinetic energy of any of the slab's atoms, in eV", "methods_and_checks": ["Each value is from one trajectory of a neutral atom into a slab at rest, by Born–Oppenheimer dynamics in VASP in the functional that is named. It hasn't been checked against measurements."], "members": [{"member": "5 eV", "r²SCAN": 0.29}, {"member": "25 eV", "r²SCAN": 1.69}]}, {"quantity": "the potential energy at the step with the greatest force on the projectile, in eV", "methods_and_checks": ["Single points in VASP on structures from one r²SCAN trajectory for each member, counted from the slab at rest and the projectile far away. All the methods share those structures, and what an impact leaves is partly chance, so their agreement doesn't make a jump between members a trend. No such energy has been checked against a measurement."], "members": [{"member": "5 eV", "r²SCAN": 2.54, "r²SCAN+rVV10": 2.51, "PBEsol": 2.28, "RPBE": 2.64}, {"member": "25 eV", "r²SCAN": 18.68, "r²SCAN+rVV10": 18.67, "PBEsol": 18.47, "RPBE": 18.85}], "agreement": {"margin": 0.2, "all methods": {"on_each_member's_sign": {"agree": 2, "disagree": 0}, "on_each_pair's_order": {"agree": 1, "disagree": 0}}, "r²SCAN+rVV10 against r²SCAN": {"on_each_member's_sign": {"agree": 2, "disagree": 0}, "on_each_pair's_order": {"agree": 1, "disagree": 0}, "mean_difference": -0.02, "mean_absolute_difference_as_percent_of_the_mean_size": 0.2, "mean_absolute_difference_in_changes_between_members_as_percent_of_their_mean_size": 0.1}, "PBEsol against r²SCAN": {"on_each_member's_sign": {"agree": 2, "disagree": 0}, "on_each_pair's_order": {"agree": 1, "disagree": 0}, "mean_difference": -0.235, "mean_absolute_difference_as_percent_of_the_mean_size": 2.2, "mean_absolute_difference_in_changes_between_members_as_percent_of_their_mean_size": 0.3}, "RPBE against r²SCAN": {"on_each_member's_sign": {"agree": 2, "disagree": 0}, "on_each_pair's_order": {"agree": 1, "disagree": 0}, "mean_difference": 0.135, "mean_absolute_difference_as_percent_of_the_mean_size": 1.3, "mean_absolute_difference_in_changes_between_members_as_percent_of_their_mean_size": 0.4}}}]}